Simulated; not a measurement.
{"formula": "Ba2PuTaO6", "space_group": "Fm-3m", "property": "refractive index and optical absorption", "method": {"name": "r²SCAN by independent particles, moved to HSE06's gap, without excitons, local fields, phonons or spin–orbit coupling", "program": "dft", "known_error": "In our test on PbTe, whose gap spin–orbit coupling nearly closes, this method falsely made it a solar cell of 28% efficiency."}, "notes": ["Spin–orbit coupling, which is left out, splits a partly filled f shell, and may change the gap and this spectrum markedly.", "The onsets share the error of HSE06's gap. We have no test on such magnets, and in our tests on four magnetic dioxides of actinides HSE06 missed the measured gap by 0.3 eV on average.", "The remaining notes are on the crystal's structure and ground state.", "A partly filled 5f shell has several states in r²SCAN, and a calculation can end in one that is up to 0.1 eV per atom above the lowest, with another gap and another ranking of the magnetic orders.", "r²SCAN puts the filled 5f levels of plutonium too high and the empty ones too low, so the real gap may be much wider than r²SCAN's, as it was by 1.5 to 2 eV in our tests of three dioxides.", "The ground state's two gaps alone don't show whether spin–orbit coupling has inverted the bands.", "With spin–orbit coupling a gap in r²SCAN is usually too narrow, unless the bands are inverted, so it needn't be nearer the real one than the gap without.", "r²SCAN can choose the wrong magnetic order, or give one to a crystal that really has none."], "caution": "Some of these results are doubtful; see the notes after them.", "structure": {"cell": {"a": 8.592}, "sites": [["Ba", "8c", 0.25, 0.25, 0.25], ["Pu", "4a", 0, 0, 0], ["Ta", "4b", 0.5, 0.5, 0.5], ["O", "24e", 0.268, 0, 0]], "relaxed_in": "r²SCAN", "starting_structure": "a calculated one from the Materials Project"}, "values": {"refractive_index_at_long_wavelengths": 2.21, "electronic_permittivity": 4.9, "refractive_index_at_589_nm": 2.92, "abbe_number": null, "onset_of_direct_absorption_at_1_per_μm_eV": 2.01, "onset_above_band_gap_eV": 0.05, "onset_of_direct_absorption_at_10_per_μm_eV": 2.11, "direct_absorption_at_589_nm_per_μm": 9.4, "efficiency_of_an_ideal_solar_cell_0.5_μm_thick_by_direct_absorption_percent": 22.1}, "ground_state": {"method": "r²SCAN", "program": "dft", "energy_above_hull_meV_per_atom": 9, "magnetic_order": "ferromagnetic", "kind_of_order_is_decided_in_this_method": false}, "notes_on_the_results": {"notes": ["Spin–orbit coupling takes much of r²SCAN's gap, so this spectrum, which lacks it, may be far from the real one.", "Every transition is moved up by 1.13 eV, which makes the least direct gap 1.98 eV, as in HSE06. That is also its band gap, to within 0.02 eV.", "The transition across r²SCAN's least direct gap, at Γ, is weak: its Kane energy 2|p|²/m is 0.03 eV, as a mean over polarisations. That is summed over the 3 transitions within about 0.03 eV of the lowest. The first transition at that point whose mean Kane energy is 1 eV or more lies 0.05 eV higher.", "The polarisations' onsets lie close together: their spread, from where one reaches 1 per μm to where all do, is 0.02 eV.", "Up to 9 eV, the mean ε₂, smoothed by 0.1 eV, has 6 peaks, of which the lowest in energy and the most prominent are 3.2 at 2.3 eV, 1.4 at 3.8 eV, 5.8 at 7.0 eV and 5.9 at 8.3 eV.", "Light of 589 nm lies above the direct gap, so the index there is the real part of a complex one, which we haven't tested and which can change fast with the wavelength. The mean index doesn't rise from 656 nm to 486, where it is 2.52 and 2.05, so it has no Abbe number.", "Sunlight (AM1.5G) offers 15.4 mA/cm² above the band gap of 1.96 eV, of which a film 500 nm thick on a mirror, with no reflection at its front, absorbs 14.4. With only the radiative loss of a perfect absorber with that gap, a film's efficiency would be 22.1%. That is as uncertain as the absorption near the edge.", "The shift exceeds the gap that it corrects, so the strength of the absorption near the edge is uncertain. Where that absorption is strong, the index is uncertain too, even at long wavelengths. In a magnet one shift for all transitions is crude, and those within an ion's own shell, which colour many such crystals, are missing. Its magnetic order, with its orbitals, has less symmetry than the given structure, and so adds to any difference between polarisations. Domains, or warmth, would average that part out. With Pu, spin–orbit coupling could lower the edge by anything from almost nothing to about 1.2 eV, and no value from this spectrum is corrected for that. If p, d or f levels of Pu form a band edge, spin–orbit coupling mixes them, which can brighten a weak or forbidden transition, though not one that parity forbids. r²SCAN misplaces the f levels of Pu, so the transitions from or to them are unreliable.", "The order of its spins splits polarisations that the given structure makes alike, so the spread of the onsets is unsure, and the birefringence may owe something to that order.", "The remaining notes are on the crystal's structure and ground state.", "The crystal lies 9 meV per atom above another structure of this formula, one built by analogy with a form of Ba₂CeTaO₆, in space group C2/m.", "The ground state's moments on plutonium are the spins alone, without the orbital moments that spin–orbit coupling brings. The real moments on plutonium, and their order, may be quite different, or they may vanish.", "The magnetic order is undecided, since the lowest states are too close to rank with confidence.", "The gap depends on the order: in r²SCAN and on the same k-points, another state, with opposed spins and no net moment, has a gap that is 0.16 eV wider.", "A distortion to a lower symmetry strains the crystal by up to 0.6%, which is averaged out in the structure that is given."]}, "run_times": {"this_property": ["HSE06 single point with band energies, 2 runs (10 atoms, 75 k-points, bands at 6 k-points, spin-polarised): 1.9 to 3.2 min each on 16 vCPUs (Intel Xeon).", "PBEsol+U single point, 2 runs (10 atoms, 16 k-points, spin-polarised): 12 to 14 s each on 4 vCPUs (Intel Xeon).", "PBEsol+U search for the lowest filling of the orbitals (10 atoms, 16 k-points, spin-polarised, light settings): 31 s on 4 vCPUs (Intel Xeon).", "r²SCAN single point with independent-particle optics, 2 runs (10 atoms, 6×6×6 k-mesh, spin-polarised): 86 s (1 k-point for the optics, 41 empty bands) and 18 min (61 empty bands, k·p interpolation between the k-points) on 4 vCPUs (Intel Xeon).", "Together these used 2.7 vCPU-hours."]}}